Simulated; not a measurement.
{"formula": "PuWC2", "space_group": "Pnma", "property": "altermagnetism and spin splitting", "method": {"name": "r²SCAN", "program": "dft", "known_error": "Its classing of a given order agreed with a second analysis for all 137 antiferromagnets in our tests, so it is as sure as the calculated order and structure."}, "notes": ["These values belong to the calculated collinear order, which may well not be the real one, and another order would have others.", "The values leave out spin–orbit coupling.", "The remaining notes are on the crystal's structure and ground state.", "A partly filled 5f shell has several states in r²SCAN, and a calculation can end in one that is up to 0.1 eV per atom above the lowest, with another gap and another ranking of the magnetic orders. In our tests, r²SCAN's volumes for metals with moments on plutonium ran from 6% too small to 10% too large.", "The moments on plutonium are the spins alone, without the orbital moment, which opposes the spin and is usually as large or larger. The real moments on plutonium, and their order, may be quite different, and in many such metals they vanish.", "DFT can miss strong correlation in the 5f bands of plutonium, so the real states at the Fermi level may be quite different.", "r²SCAN can give a metal moments that are too large, or that the real one lacks, and can choose the wrong order."], "structure": {"cell": {"a": 5.735, "b": 3.37, "c": 10.805}, "sites": [["Pu", "4c", 0.0775, 0.25, 0.1392], ["W", "4c", 0.4134, 0.25, 0.8944], ["C", "4c", 0.1661, 0.25, 0.7493], ["C", "4c", 0.2254, 0.25, 0.4833]], "relaxed_in": "r²SCAN", "starting_structure": "a calculated one from the Materials Project"}, "values": {"is_altermagnet": false, "largest_spin_moment_within_a_sphere_μB": 3.93, "best_other_order_less_best_altermagnet_meV_per_magnetic_atom": -5.8}, "ground_state": {"method": "r²SCAN", "program": "dft", "energy_above_hull_meV_per_atom": 0, "magnetic_order": "antiferromagnetic"}, "notes_on_the_results": {"notes": ["In the calculated order, spins are parallel out to 3.37 Å, and opposed in all of the Pu–Pu pairs at 3.56 Å and in all at 3.74 Å. The real crystal's pattern can be another.", "It isn't an altermagnet, since an inversion takes one spin's atoms to the other's, which makes the two spins' bands the same at every k-point. Of the orders that were searched, the best altermagnet lies 5.8 meV per Pu higher. That compares the best order of each sort on the structure and k-points of the search's rougher runs, and so leaves out what each gains by relaxing.", "The remaining notes are on the crystal's structure and ground state.", "Spin–orbit coupling takes the ground state's density of states at the Fermi level from 0.20 to 0.32 per eV per atom."]}}